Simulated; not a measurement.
{"material": "amorphous SiO₂/largely crystalline HfO₂ with an oxide layer of 50% Be and 50% V", "family": "dipole layers between amorphous silica and largely crystalline hafnia", "design": {"dopant": "V", "codopant": "Be", "share": 50}, "added_cations_1e14_per_cm2": {"Be": 3.63, "V": 3.63}, "method": "Learned potentials made this structure. NEP89 quenched the two films, and PET-MAD relaxed them, and then, with every mass set to 25 u, melted the middle of the stack at 5000 K, held it at 3200 K for 4.5 ps, cooled it to 1400 K in 9 ps and then to 100 K, and relaxed it. r²SCAN at 500 eV (PAW, Γ point, dipole correction) then relaxed it for up to 12 steps, towards 0.12 eV/Å. Atoms tagged 0 stayed where the potentials put them, and those tagged 2 moved as one body. The undoped stacks' and crystalline oxides' values were calculated beforehand in the DFT code, with the same PAW files. A threshold shift is the vacuum step of a blank, which is the same stack with a layer of HfO₂, less this stack's.", "check_against_measurements": "This method missed its check: for six elements, differences between mean shifts were 0.32 V off, where 0.25 was allowed and predicting no change gives 0.44. That supports a large change's direction, and not its size. The other quantities are unchecked. No measured shift was compared for Be. No measured shift was compared for V.", "limits": "There is no silicon channel, gate metal or fixed charge, and the layer was put at the interface by hand. The potentials have no explicit long-range electrostatics. PET-MAD's energies favour large dipoles more than r²SCAN's do, so it probably exaggerates differences between layers. The slab's free faces can set its gap. The melt's height is fixed by an assumed volume for each oxide, which the added thickness mostly repeats.", "note": "This is one small glass. Its step scatters from glass to glass by 0.6 to 1.2 V, depending on the layer, so only the mean of many is a prediction. A state's shares are as the DFT code divides it among the atoms, and another division would give other shares.", "zero_of_the_shifts": "The blank only adds HfO₂ to HfO₂, which should shift nothing, yet its vacuum step lies 0.26 ± 0.05 V from that of the stack with no layer, for an unknown cause. So the zero of these shifts is unsure by about that much, and those from the blank were mostly more negative than the measured ones.", "threshold_shift_of_all_cells_V": {"mean": 0.004, "standard_error": 0.084, "cells": 123, "mean_from_the_stack_with_no_layer": 0.261}, "r2SCAN": {"vacuum_step_hafnia_less_silica_eV": -0.497, "slab_gap_eV": 1.85, "highest_filled_state_shares": {"O": 0.95, "Si": 0.0, "Hf": 0.05, "Be": 0.0, "V": 0.0}, "lowest_empty_state_shares": {"O": 0.28, "Si": 0.01, "Hf": 0.02, "Be": 0.01, "V": 0.69}, "threshold_shift_V": -0.558, "largest_force_left_eV_per_angstrom": 0.08, "dopants": {"Be": {"effective_coordination_number": 3.17, "oxygen_bond_angstrom": 1.576, "share_of_its_oxygens_on_Si": 0.08, "share_of_its_oxygens_on_Hf": 0.5}, "V": {"effective_coordination_number": 3.8, "oxygen_bond_angstrom": 1.716, "share_of_its_oxygens_on_Si": 0.19, "share_of_its_oxygens_on_Hf": 0.5}}, "Si_O_Si_bridges": 46, "oxygens_on_one_Si": 4, "O_O_bonds": 0}, "structure_from_the_learned_potentials": {"cell_angstrom": [10.5, 10.5, 29.0], "elements": "O Si O O O Si Si Si Si O O Si O O Si O O Si O O O Si O O O O O Si Si Si O O O O O Si O Si O Si O O O Si Si O O O Si Si O O Si O Si O O O O O O Si O O Si O O O O O O Si Hf O O Hf O Hf O Hf O O Hf O Hf O O O O O Hf Hf Hf O O Hf O O O Hf O Hf O Hf O O O O Hf Hf Hf Hf O Hf O O O Hf O O O O O Hf O Hf O O O O Hf O O O O Hf O O O O O Hf O O O Be V O O V O Be O Be O O V O O V O O O O Be O", "tags": "0001011010000111101011011110001101000101110000011001111010000110010101112222112111222211111122212211222211112211122221122121221111122111212222111111111111111111111111", "positions_angstrom": [[9.705, 2.914, 5.369], [5.353, 4.503, 6.78], [2.316, 9.972, 5.894], [6.362, 3.334, 10.386], [0.91, 6.389, 7.71], [9.079, 6.186, 11.668], [5.579, 8.853, 10.799], [0.956, 6.766, 6.11], [2.98, 7.388, 11.337], [6.154, 0.969, 7.976], [7.594, 1.298, 5.807], [10.492, 2.656, 8.52], [0.578, 3.699, 7.424], [6.748, 8.686, 9.692], [4.896, 3.467, 9.678], [1.864, 7.326, 10.155], [2.09, 10.254, 10.455], [9.18, 1.547, 6.146], [5.101, 10.353, 10.392], [6.654, 5.392, 6.401], [1.714, 3.659, 11.886], [2.052, 9.989, 12.068], [1.204, 1.643, 8.897], [4.302, 0.933, 17.842], [8.49, 7.113, 12.885], [4.5, 5.742, 16.756], [8.24, 4.8, 11.457], [7.882, 5.614, 7.406], [3.874, 9.891, 6.43], [2.011, 6.292, 8.895], [3.014, 6.023, 12.173], [6.556, 6.151, 10.181], [5.508, 2.968, 6.263], [4.372, 7.812, 10.643], [10.183, 0.298, 5.796], [0.75, 9.684, 6.359], [4.953, 0.424, 5.728], [7.539, 7.314, 9.586], [9.308, 1.839, 7.744], [3.15, 4.413, 12.161], [10.042, 0.216, 10.184], [4.069, 4.106, 10.89], [0.666, 5.363, 5.287], [6.073, 1.426, 6.41], [3.725, 6.947, 6.593], [9.153, 5.271, 6.562], [5.13, 4.514, 8.401], [1.801, 4.865, 9.611], [0.755, 4.366, 10.775], [10.303, 4.247, 6.103], [4.221, 5.457, 6.135], [10.191, 3.438, 9.941], [0.944, 0.119, 9.338], [9.973, 8.451, 15.731], [7.244, 4.654, 10.191], [3.804, 10.355, 7.995], [9.412, 1.45, 12.643], [2.442, 7.147, 5.657], [4.506, 8.368, 6.356], [0.769, 9.697, 7.993], [0.193, 8.203, 5.894], [7.75, 8.604, 12.872], [6.217, 8.57, 12.262], [7.91, 7.113, 8.057], [4.909, 0.551, 8.944], [2.654, 8.543, 12.41], [7.689, 4.542, 8.627], [4.294, 2.036, 9.299], [3.37, 6.848, 8.189], [2.9, 0.501, 13.048], [8.942, 7.179, 10.382], [9.716, 0.103, 11.76], [0.858, 6.57, 23.274], [0.849, 2.568, 21.706], [0.857, 5.093, 21.89], [4.356, 1.316, 23.286], [1.064, 1.109, 17.583], [2.652, 10.259, 18.356], [2.607, 5.42, 23.706], [0.736, 2.372, 19.575], [1.659, 6.468, 18.581], [5.628, 7.989, 15.273], [6.105, 3.979, 22.18], [6.108, 0.168, 23.713], [0.854, 1.313, 23.286], [7.854, 10.347, 21.892], [6.545, 1.333, 19.479], [9.727, 3.752, 20.093], [2.538, 8.946, 19.985], [7.878, 6.528, 15.956], [2.659, 4.838, 18.374], [1.33, 2.653, 16.197], [7.856, 6.569, 23.277], [4.352, 7.817, 21.699], [0.856, 10.348, 21.885], [7.952, 2.924, 19.526], [2.604, 2.61, 23.661], [7.851, 2.57, 21.701], [4.148, 5.825, 19.366], [7.889, 10.173, 19.458], [6.108, 7.859, 23.654], [7.855, 1.318, 23.285], [4.357, 10.344, 21.898], [2.606, 3.978, 22.185], [7.522, 4.016, 17.967], [2.956, 9.562, 15.597], [3.934, 8.58, 17.898], [2.612, 1.198, 19.762], [6.105, 9.231, 22.182], [9.605, 9.234, 22.171], [10.023, 10.157, 16.7], [3.87, 7.66, 16.103], [9.552, 9.137, 20.087], [4.356, 6.564, 23.281], [2.599, 7.862, 23.652], [9.598, 2.614, 23.662], [7.851, 7.819, 21.692], [0.632, 7.906, 19.442], [2.467, 4.376, 16.079], [9.607, 5.424, 23.704], [4.355, 5.093, 21.891], [5.737, 5.512, 14.553], [9.606, 7.865, 23.642], [4.754, 7.75, 19.562], [4.352, 2.566, 21.701], [2.604, 9.23, 22.177], [0.976, 3.567, 17.95], [2.579, 6.716, 15.069], [9.29, 1.341, 19.328], [6.008, 3.805, 20.049], [5.871, 5.062, 18.311], [9.607, 0.17, 23.702], [6.106, 5.418, 23.705], [6.118, 9.225, 20.06], [3.172, 1.785, 15.699], [4.598, 2.085, 19.614], [2.601, 0.168, 23.705], [2.411, 3.757, 20.052], [7.855, 5.097, 21.889], [0.858, 7.819, 21.688], [6.103, 2.61, 23.656], [9.604, 3.981, 22.185], [4.294, 3.378, 18.083], [8.322, 9.867, 17.605], [7.612, 9.239, 14.312], [1.625, 5.677, 15.578], [9.802, 1.635, 14.39], [6.332, 6.891, 18.727], [5.179, 0.088, 14.675], [4.476, 4.573, 15.142], [0.084, 5.596, 11.626], [6.571, 6.704, 15.22], [0.51, 9.98, 12.511], [6.208, 9.358, 14.816], [3.686, 3.978, 13.627], [9.636, 7.126, 18.11], [3.534, 0.36, 14.704], [0.651, 0.781, 15.043], [10.334, 3.175, 14.907], [9.484, 6.928, 16.44], [5.197, 3.241, 15.808], [8.716, 1.081, 15.502], [8.5, 9.588, 11.853], [0.912, 9.2, 17.927], [4.357, 2.224, 16.88], [0.129, 5.788, 15.888]]}, "structure_after_r2SCAN": {"cell_angstrom": [10.5, 10.5, 29.0], "elements": "O Si O O O Si Si Si Si O O Si O O Si O O Si O O O Si O O O O O Si Si Si O O O O O Si O Si O Si O O O Si Si O O O Si Si O O Si O Si O O O O O O Si O O Si O O O O O O Si Hf O O Hf O Hf O Hf O O Hf O Hf O O O O O Hf Hf Hf O O Hf O O O Hf O Hf O Hf O O O O Hf Hf Hf Hf O Hf O O O Hf O O O O O Hf O Hf O O O O Hf O O O O Hf O O O O O Hf O O O Be V O O V O Be O Be O O V O O V O O O O Be O", "tags": "0001011010000111101011011110001101000101110000011001111010000110010101112222112111222211111122212211222211112211122221122121221111122111212222111111111111111111111111", "positions_angstrom": [[9.705, 2.914, 5.369], [5.353, 4.503, 6.78], [2.316, 9.972, 5.894], [6.35, 3.335, 10.379], [0.91, 6.389, 7.71], [9.061, 6.192, 11.671], [5.56, 8.848, 10.785], [0.956, 6.766, 6.11], [2.96, 7.383, 11.325], [6.154, 0.969, 7.976], [7.594, 1.298, 5.807], [10.492, 2.656, 8.52], [0.578, 3.699, 7.424], [6.722, 8.681, 9.672], [4.887, 3.461, 9.67], [1.844, 7.329, 10.144], [2.068, 10.238, 10.447], [9.18, 1.547, 6.146], [5.103, 10.359, 10.392], [6.654, 5.392, 6.401], [1.672, 3.649, 11.86], [2.018, 9.973, 12.057], [1.204, 1.643, 8.897], [4.107, 0.862, 17.795], [8.464, 7.102, 12.889], [4.353, 5.714, 16.71], [8.224, 4.806, 11.449], [7.882, 5.614, 7.406], [3.874, 9.891, 6.43], [2.011, 6.292, 8.895], [3.008, 6.002, 12.131], [6.542, 6.151, 10.169], [5.508, 2.968, 6.263], [4.344, 7.821, 10.625], [10.183, 0.298, 5.796], [0.75, 9.684, 6.359], [4.953, 0.424, 5.728], [7.528, 7.317, 9.581], [9.308, 1.839, 7.744], [3.111, 4.392, 12.134], [10.018, 0.225, 10.18], [4.044, 4.073, 10.878], [0.666, 5.363, 5.287], [6.073, 1.426, 6.41], [3.725, 6.947, 6.593], [9.153, 5.271, 6.562], [5.13, 4.514, 8.401], [1.792, 4.865, 9.602], [0.731, 4.376, 10.756], [10.303, 4.247, 6.103], [4.221, 5.457, 6.135], [10.17, 3.445, 9.926], [0.924, 0.118, 9.339], [9.823, 8.459, 15.716], [7.23, 4.656, 10.186], [3.804, 10.355, 7.995], [9.292, 1.401, 12.638], [2.442, 7.147, 5.657], [4.506, 8.368, 6.356], [0.769, 9.697, 7.993], [0.193, 8.203, 5.894], [7.711, 8.586, 12.874], [6.191, 8.537, 12.24], [7.91, 7.113, 8.057], [4.909, 0.551, 8.944], [2.619, 8.527, 12.403], [7.689, 4.542, 8.627], [4.287, 2.033, 9.282], [3.37, 6.848, 8.189], [2.876, 0.5, 13.008], [8.924, 7.178, 10.382], [9.672, 0.076, 11.754], [0.628, 6.474, 23.217], [0.62, 2.472, 21.648], [0.628, 4.998, 21.833], [4.126, 1.22, 23.229], [0.868, 1.073, 17.545], [2.443, 10.196, 18.328], [2.378, 5.324, 23.649], [0.518, 2.306, 19.511], [1.471, 6.428, 18.534], [5.539, 7.965, 15.257], [5.875, 3.884, 22.123], [5.878, 0.072, 23.655], [0.624, 1.217, 23.228], [7.624, 10.251, 21.834], [6.32, 1.24, 19.436], [9.501, 3.643, 20.029], [2.328, 8.859, 19.933], [7.764, 6.486, 15.867], [2.439, 4.781, 18.336], [1.156, 2.613, 16.158], [7.626, 6.473, 23.219], [4.122, 7.721, 21.641], [0.626, 10.252, 21.827], [7.728, 2.819, 19.461], [2.375, 2.514, 23.603], [7.621, 2.474, 21.643], [3.934, 5.74, 19.319], [7.643, 10.063, 19.398], [5.878, 7.764, 23.596], [7.625, 1.222, 23.227], [4.127, 10.249, 21.84], [2.376, 3.882, 22.127], [7.301, 3.922, 17.909], [2.835, 9.502, 15.442], [3.71, 8.505, 17.827], [2.404, 1.118, 19.73], [5.876, 9.135, 22.124], [9.375, 9.138, 22.113], [9.782, 10.146, 16.72], [3.749, 7.627, 16.023], [9.319, 9.053, 20.023], [4.126, 6.468, 23.224], [2.37, 7.766, 23.594], [9.368, 2.518, 23.605], [7.622, 7.723, 21.634], [0.422, 7.845, 19.399], [2.309, 4.326, 16.027], [9.377, 5.329, 23.647], [4.125, 4.997, 21.834], [5.609, 5.475, 14.524], [9.376, 7.769, 23.584], [4.511, 7.665, 19.51], [4.122, 2.47, 21.644], [2.374, 9.135, 22.119], [0.764, 3.523, 17.888], [2.526, 6.605, 14.976], [9.069, 1.243, 19.202], [5.787, 3.712, 19.993], [5.667, 4.986, 18.278], [9.377, 0.074, 23.645], [5.876, 5.322, 23.647], [5.876, 9.136, 20.002], [3.012, 1.734, 15.667], [4.386, 2.007, 19.569], [2.371, 0.072, 23.648], [2.176, 3.687, 19.995], [7.625, 5.001, 21.832], [0.628, 7.723, 21.63], [5.873, 2.515, 23.598], [9.374, 3.886, 22.128], [4.062, 3.308, 18.034], [8.052, 9.754, 17.541], [7.543, 9.242, 14.299], [1.509, 5.622, 15.483], [9.586, 1.615, 14.402], [6.118, 6.81, 18.706], [5.121, 0.069, 14.699], [4.336, 4.553, 15.121], [0.068, 5.606, 11.609], [6.432, 6.657, 15.188], [0.477, 9.972, 12.497], [6.148, 9.336, 14.844], [3.605, 3.925, 13.596], [9.465, 7.048, 18.039], [3.474, 0.34, 14.671], [0.418, 0.734, 15.026], [10.174, 3.151, 14.887], [9.357, 6.903, 16.364], [5.037, 3.217, 15.798], [8.496, 1.091, 15.528], [8.48, 9.534, 11.834], [0.696, 9.172, 17.91], [4.165, 2.175, 16.852], [0.026, 5.805, 15.776]]}, "run_times": ["melt and quench of 2 cells with the learned potential PET-MAD, 64 runs (166 atoms): 1,975 to 5,824 s each on 4 vCPUs (AMD EPYC, Intel Xeon).", "r²SCAN relaxation, 127 runs (166 atoms): 112 to 1,187 s each on 16 vCPUs (AMD EPYC, Intel Xeon).", "HSE06 single point, 4 runs (166 atoms): 580 to 856 s each on 16 vCPUs (AMD EPYC, Intel Xeon)."]}